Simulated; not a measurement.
{"formula": "Cd4ZnS5", "space_group": "R3m", "property": "point defect", "of": {"defect": "In on Cd's site", "site": ["Cd", "3a", 0, 0, 0.4019]}, "method": {"name": "r²SCAN supercell at one k-point, searched from several starting structures in PBEsol, corrected for its size, and set against HSE06's band edges", "program": "VASP 6.6.1, with our DFT code for the band edges and the permittivity, and pydefect 0.10.1 for the correction", "known_error": "Twenty donors' levels were 0.15 eV from measured ones on average, but the seven deeper than 0.1 eV were 0.4 off and the worst 1.4; formation energies were 0.5 eV off for Schottky and Frenkel pairs, nearly all in halides, and a like calculation of neutral oxygen vacancies was 0.8 eV off."}, "notes": ["Only the nearest neighbours are listed, so longer bonds may be left out.", "The remaining notes are on the crystal's structure and ground state.", "The gap in r²SCAN is typically 20 to 30% too narrow, by our tests."], "caution": "Some of these results are doubtful; see the notes after them.", "values": {"host_band_gap_eV": 2.2, "stable_charges": [1, 0], "transition_levels": [{"charges": "+1/0", "above_valence_band_eV": 2.17, "below_conduction_band_eV": 0.03, "kind": "shallow donor"}], "formation_energy_with_fermi_level_at_valence_band_top_eV": {"+1": -1.7, "0": 0.47}, "formation_energy_with_fermi_level_in_mid_gap_eV": -0.6, "growth_for_these_energies": {"favours_the_defect": "most", "chemical_potentials_from_elements_at_0_K_eV": {"In": 0.0, "Cd": -0.21}, "in_equilibrium_with": ["the phases into which the crystal would decompose, in its place", "solid CdS from the Materials Project", "solid InS from the Materials Project"]}}, "structure": {"cell": {"a": 4.078, "c": 50.371}, "sites": [["Cd", "3a", 0, 0, 0], ["Cd", "3a", 0, 0, 0.1963], ["Cd", "3a", 0, 0, 0.4019], ["Cd", "3a", 0, 0, 0.5981], ["Zn", "3a", 0, 0, 0.7988], ["S", "3a", 0, 0, 0.0503], ["S", "3a", 0, 0, 0.2465], ["S", "3a", 0, 0, 0.4524], ["S", "3a", 0, 0, 0.6484], ["S", "3a", 0, 0, 0.8449]], "relaxed_in": "r²SCAN", "starting_structure": "a calculated one from the Alexandria database"}, "ground_state": {"method": "r²SCAN", "program": "our DFT code", "energy_above_hull_meV_per_atom": 24, "magnetic_order": "none"}, "notes_on_the_results": {"notes": ["Charges from +1 to −1 were calculated, in a supercell of 70 atoms whose images lie 10.8 Å apart. There, at one mean-value k-point, away from Γ, VASP relaxed 13 defect structures with PBEsol, and then, with r²SCAN, the best at each charge that the defect held. A relaxation stops, often at its first step in the second functional, once it is predicted to gain under 4 meV more in the first or 8 meV in the second, and that gain is counted. One that runs out of steps may have up to 50 meV left. The size correction (after Kumagai and Oba) uses a static permittivity of 8.9 to 9.4 by axis. Of three sites it is on the one that is lowest at a charge of +1, by 0.01 and 0.03 eV in PBEsol. Its other charges were started only there, and on another site its levels may differ. Of the four sites that Cd has, only three were calculated.", "Aligned by the mean electrostatic potential, HSE06's valence-band top lies 0.39 eV below r²SCAN's, and its conduction-band bottom 0.20 eV above r²SCAN's, whose gap is 1.61 eV with the supercell's settings. Unless it is said below, a deep level stays put while those edges move, so its depth changes by that edge's shift.", "The level (+1/0) is shallow: no deeper state of its electron was found by a search that began in PBEsol, and a hydrogen-like model with a calculated band mass of 0.17 free-electron masses binds it by roughly 0.028 eV.", "At a charge of +1, it has 4 S at 2.48 Å, where Cd had 4 S at 2.53 Å.", "These energies put the crystal 24 meV per atom above its competing phases of other formulas, which is within the functional's error, so it is taken as level with them, which narrows the chemical potentials' range or fixes them.", "With the Fermi level at the valence-band top, the formation energy is 3.87 eV at a charge of −1. By these runs that charge is never stable, and in a larger cell the defect may not keep it.", "With the Fermi level less than 1.70 eV above the valence-band top its energy is below zero, so it would form until it had pushed the Fermi level back."]}, "run_times": {"this_property": ["Our DFT code, r²SCAN single point (10 atoms, 49 k-points): 5 s on 4 vCPUs (AMD EPYC 9R45).", "Our DFT code, HSE06 single point (10 atoms, 49 k-points): 45 s on 16 vCPUs (AMD EPYC).", "Our DFT code, r²SCAN single point with band energies (10 atoms, 100 k-points, bands at 4 k-points): 14 s on 4 vCPUs (Intel Xeon 6975P-C).", "Our DFT code, r²SCAN DFPT Γ-point phonons, permittivity and Born charges with their ground state (10 atoms, 100 k-points, further k-points of its own for the field's response): 55 s on 16 vCPUs (AMD EPYC).", "pydefect, finite-size charge corrections, 18 runs: 2 to 6 s each on 4 vCPUs (Intel Xeon), summing to 45 s.", "Its runs, timed or not, include those on the perfect crystal, and any on an element, but not those behind its hull of competing phases."]}}